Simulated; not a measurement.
{"formula": "Sm4GaSbS9", "space_group": "Aea2", "property": "the f ion's valence, multiplet and levels, and the gap that they leave", "method": {"name": "the Hubbard-I limit, starting from the crystal as relaxed in r²SCAN", "program": "Elk 10.2.4; Quantum ESPRESSO 7.5 for the free ion's tabulated level and orbital", "run_in": "PBEsol", "as_run": ["Hubbard-I limit, from all-electron PBEsol without spin in Elk, with Sm's 4f electrons held in its core. The model omits their mixing with the bands, and their crystal field. The count is changed on every Sm at once, so a dilute one's levels may differ."], "by_quantity": ["effective moment of the f ion: the free ion's multiplets, at 300 K", "position of the lowest empty 4f level, valence of the f ion: Hubbard-I limit"], "in_general": "All-electron PBEsol holds the f electrons in the core. Half an electron more or fewer gives the energy to gain or lose one. The free ion's multiplets are added, scaled to the lanthanides' measured spectra and ionisation energies (NIST). Mixing, crystal field and relaxation are left out. The loss energy is within 0.4 eV of EuO's and Ce₂O₃'s measured gaps, the gain energy 1 eV under Eu₂O₃'s (arXiv:1203.6771, cond-mat/0503667). Elk gives the crystal's levels, Quantum ESPRESSO the free ion's level and orbital, and TRIQS its multiplets. Our own scripts integrate the orbital's repulsion, add these up and choose the valence.", "caveats": ["PBEsol puts the filled bands too high.", "The f level, and any gap that it sets, moves by about 0.3 eV with the size of the sphere in which the f electrons are held.", "Our PAW files hold the 4f electrons of Sm in the core, as those of a trivalent ion, so its 4f moments and levels are left out unless a method treats that shell by name."]}, "notes": ["Hubbard-I limit, from all-electron PBEsol without spin in Elk, with Sm's 4f electrons held in its core. The model omits their mixing with the bands, and their crystal field. The count is changed on every Sm at once, so a dilute one's levels may differ."], "values": {"f_ion's_valence_in_the_Hubbard-I_limit": 3, "energy_to_lift_an_f_electron_into_the_empty_bands_in_the_Hubbard-I_limit_in_eV": 6.7, "energy_to_bring_an_electron_from_the_filled_bands_into_the_f_shell_in_the_Hubbard-I_limit_in_eV": 2.5, "gap_in_the_Hubbard-I_limit_where_it_is_zero_or_a_4f_level_sets_it_in_eV": null, "PBEsol_gap_of_the_bands_other_than_f_at_the_valence_in_the_Hubbard-I_limit_in_eV": 2.1, "free_f_ion's_effective_moment_at_300_K_in_μB": 1.6}, "structure": {"cell": {"a": 13.695, "b": 14.084, "c": 14.335}, "sites": [["Sm", "8b", 0.1, 0.1726, 0], ["Sm", "8b", 0.1042, 0.1105, 0.45], ["Sm", "8b", 0.1836, 0.1663, 0.7178], ["Sm", "8b", 0.1864, 0.391, 0.4904], ["Ga", "8b", 0.0917, 0.3956, 0.2271], ["Sb", "8b", 0.1137, 0.4218, 0.7636], ["S", "4a", 0, 0, 0.0067], ["S", "4a", 0, 0, 0.6375], ["S", "8b", 0.0081, 0.1922, 0.8203], ["S", "8b", 0.0692, 0.2533, 0.5752], ["S", "8b", 0.0806, 0.0927, 0.2533], ["S", "8b", 0.1001, 0.4094, 0.9342], ["S", "8b", 0.1883, 0.303, 0.1328], ["S", "8b", 0.1986, 0.4863, 0.3133], ["S", "8b", 0.2454, 0.2332, 0.3853], ["S", "8b", 0.2473, 0.0581, 0.0702]], "relaxed_in": "r²SCAN", "starting_structure": "a measured one from the Crystallography Open Database"}, "notes_on_the_results": {"notes": ["Sm is trivalent here, with five 4f electrons. For each Sm, it would cost 6.7 eV to lift one into the empty bands and 2.5 eV to bring one in from the filled bands.", "With trivalent Sm, the other bands have a gap of 2.1 eV, which PBEsol usually makes 1 to 2 eV too small. PBEsol puts the filled bands too high. With Eu³⁺ filling the cells of 15 hosts, the cost of gaining an electron came out 0.2 to 2 eV under the peak of its charge-transfer absorption in them (Dorenbos, J. Mater. Chem. C 11, 8129, 2023), and least so beside Ti, V or S. The 4f levels lie outside that gap, though they may lie just inside the true one.", "Before rounding, the two costs add up to 9.1 eV. Of that, 2.1 eV is the bands' gap, and −0.3 eV comes from Hund's rules and spin–orbit coupling. The other 7.3 eV is mostly the screened repulsion U between evenly spread 4f electrons, and partly the Fermi level's shift as the other bands fill or empty.", "The free ion's ground multiplet is ⁶H5/2, with g = 0.30 and a saturated moment of 0.7 μB, and the next lies 135 meV higher. Its effective moment at 300 K is 1.6 μB, against 0.9 from that multiplet alone.", "Leaving the ion in an excited multiplet gives further strong peaks, which cost up to 2.7 eV more in photoemission, and up to 3.5 eV more in inverse photoemission."]}, "run_times": {"this_calculation": ["Elk, PBEsol all-electron ground state with f electrons in the core, 3 runs (60 atoms): 2.4 to 3.4 h each on 16 vCPUs, summing to 8.5 h."]}}